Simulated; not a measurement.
{"series": "Wet etching by peracetic acid, as an oxidant, with 3 further water molecules: Ge–H, with H or GeH₃ on the centre", "what_changes": "the number of GeH₃ groups on the centre", "about": "These values are gathered from the members' own records, and the series may have further members that aren't given here. A pair of members is compared in the methods that have both. The methods disagree on it if two put it in opposite orders, each by more than any stated margin, and it's otherwise too close to tell if one is within that margin. Signs are counted likewise. A percentage is null where the mean size is within the margin. Agreement between methods doesn't show that they're right.", "quantities": [{"quantity": "the free-energy barrier at 25 °C, in kJ/mol, as the largest rise from the separate reactants, their complex or an intermediate", "methods_and_checks": ["Each cluster is a free molecule, whose name gives the bond that breaks after a dash, or as atoms 1 and 2 of its SMILES, and one step's rate isn't a film's etch rate. The functionals' values are def2-TZVPD single points by PySCF 2.15.1, in SMD water unless another continuum is named, on B3LYP-D4's structures, which a learned potential proposed, and with B3LYP-D4's vibrations. Any CCSD(T) is Psi4 1.11's DLPNO, with MP2's correction to the basis limit and ωB97M-V's solvation. The separate reactants are the cluster alone, and the etchant with its waters, each at 1 mol/L but for water, which is pure. Every method's barrier is along the path whose top is the lowest found by ωB97M-V, though it may start from a minimum beside that path, and every method's highest free energy is on that same path, which needn't be the lowest by the other methods. These calculations missed their check against measurements. ωB97M-V's barriers are 13 kJ/mol (17%) off on average for molecules in water, and order 49 of 53 clearly different pairs rightly, but its differences are about as far off as the measured ones are large. Against films' etch rates it's 27 kJ/mol (30%) off for Si, Ge and their compounds, and 44 (54%) too low for metals' oxides. It orders only 24 of 35 clear pairs of films rightly, and wrongly makes nitride faster than silica in dilute HF, and Ge slower than Si in H₂O₂.", "In our oxidations by peroxides, ωB97M-V is on average 14 kJ/mol (about 12% of the barrier) above CCSD(T) at 100 highest saddles whose O–O is over 1.7 Å, by up to 49, but on average level with it at 292 shorter ones. So a barrier with a long O–O is probably too high, and its choice between two mechanisms with unlike O–O lengths is unreliable.", "The products' complex is the lowest oxidised form that was found, which may lie further steps beyond the last saddle."], "members": [{"member": "GeH₃–H", "note": "Oxidation in one step. Its record lists a doubt.", "ωB97M-V": 136.0, "PBE0-D3(BJ)": 105.0, "r²SCAN-D4": 71.7, "LC-ωPBE-D3(BJ)": 156.6, "ωB97M-V in C-PCM": 146.8}, {"member": "GeH₂(GeH₃)–H", "note": "Oxidation in one step. Its record lists a doubt.", "ωB97M-V": 130.2, "PBE0-D3(BJ)": 100.4, "r²SCAN-D4": 68.3, "LC-ωPBE-D3(BJ)": 149.3, "ωB97M-V in C-PCM": 145.7}, {"member": "GeH(GeH₃)₂–H", "note": "Oxidation in one step. Its record lists a doubt.", "ωB97M-V": 124.7, "PBE0-D3(BJ)": 96.1, "r²SCAN-D4": 64.0, "LC-ωPBE-D3(BJ)": 143.0, "ωB97M-V in C-PCM": 142.8}, {"member": "Ge(GeH₃)₃–H", "note": "Oxidation in one step. Its record lists a doubt.", "ωB97M-V": 117.7, "PBE0-D3(BJ)": 89.2, "r²SCAN-D4": 58.3, "LC-ωPBE-D3(BJ)": 135.0, "ωB97M-V in C-PCM": 137.2}], "agreement": {"margin": 4.0, "all methods": {"on_each_member's_sign": {"agree": 4, "disagree": 0}, "on_each_pair's_order": {"agree": 3, "disagree": 0, "too_close_to_tell": 3}}, "PBE0-D3(BJ) against ωB97M-V": {"on_each_member's_sign": {"agree": 4, "disagree": 0}, "on_each_pair's_order": {"agree": 6, "disagree": 0}, "mean_difference": -29.5, "mean_absolute_difference_as_percent_of_the_mean_size": 23.2, "mean_absolute_difference_in_changes_between_members_as_percent_of_their_mean_size": 14.4}, "r²SCAN-D4 against ωB97M-V": {"on_each_member's_sign": {"agree": 4, "disagree": 0}, "on_each_pair's_order": {"agree": 5, "disagree": 0, "too_close_to_tell": 1}, "mean_difference": -61.6, "mean_absolute_difference_as_percent_of_the_mean_size": 48.4, "mean_absolute_difference_in_changes_between_members_as_percent_of_their_mean_size": 26.3}, "LC-ωPBE-D3(BJ) against ωB97M-V": {"on_each_member's_sign": {"agree": 4, "disagree": 0}, "on_each_pair's_order": {"agree": 6, "disagree": 0}, "mean_difference": 18.8, "mean_absolute_difference_as_percent_of_the_mean_size": 14.8, "mean_absolute_difference_in_changes_between_members_as_percent_of_their_mean_size": 17.7}, "ωB97M-V in C-PCM against ωB97M-V": {"on_each_member's_sign": {"agree": 4, "disagree": 0}, "on_each_pair's_order": {"agree": 3, "disagree": 0, "too_close_to_tell": 3}, "mean_difference": 16.0, "mean_absolute_difference_as_percent_of_the_mean_size": 12.6, "mean_absolute_difference_in_changes_between_members_as_percent_of_their_mean_size": 47.5}}}, {"quantity": "the path's highest free energy above the separate reactants at 25 °C, in kJ/mol", "methods_and_checks": ["Each cluster is a free molecule, whose name gives the bond that breaks after a dash, or as atoms 1 and 2 of its SMILES, and one step's rate isn't a film's etch rate. The functionals' values are def2-TZVPD single points by PySCF 2.15.1, in SMD water unless another continuum is named, on B3LYP-D4's structures, which a learned potential proposed, and with B3LYP-D4's vibrations. Any CCSD(T) is Psi4 1.11's DLPNO, with MP2's correction to the basis limit and ωB97M-V's solvation. The separate reactants are the cluster alone, and the etchant with its waters, each at 1 mol/L but for water, which is pure. Every method's barrier is along the path whose top is the lowest found by ωB97M-V, though it may start from a minimum beside that path, and every method's highest free energy is on that same path, which needn't be the lowest by the other methods. These calculations missed their check against measurements. ωB97M-V's barriers are 13 kJ/mol (17%) off on average for molecules in water, and order 49 of 53 clearly different pairs rightly, but its differences are about as far off as the measured ones are large. Against films' etch rates it's 27 kJ/mol (30%) off for Si, Ge and their compounds, and 44 (54%) too low for metals' oxides. It orders only 24 of 35 clear pairs of films rightly, and wrongly makes nitride faster than silica in dilute HF, and Ge slower than Si in H₂O₂.", "In our oxidations by peroxides, ωB97M-V is on average 14 kJ/mol (about 12% of the barrier) above CCSD(T) at 100 highest saddles whose O–O is over 1.7 Å, by up to 49, but on average level with it at 292 shorter ones. So a barrier with a long O–O is probably too high, and its choice between two mechanisms with unlike O–O lengths is unreliable.", "The products' complex is the lowest oxidised form that was found, which may lie further steps beyond the last saddle."], "members": [{"member": "GeH₃–H", "ωB97M-V": 136.0, "PBE0-D3(BJ)": 105.0, "r²SCAN-D4": 71.7, "LC-ωPBE-D3(BJ)": 156.6, "ωB97M-V in C-PCM": 146.8}, {"member": "GeH₂(GeH₃)–H", "ωB97M-V": 130.2, "PBE0-D3(BJ)": 100.4, "r²SCAN-D4": 68.3, "LC-ωPBE-D3(BJ)": 149.3, "ωB97M-V in C-PCM": 145.7}, {"member": "GeH(GeH₃)₂–H", "ωB97M-V": 124.7, "PBE0-D3(BJ)": 96.1, "r²SCAN-D4": 64.0, "LC-ωPBE-D3(BJ)": 143.0, "ωB97M-V in C-PCM": 142.8}, {"member": "Ge(GeH₃)₃–H", "ωB97M-V": 117.7, "PBE0-D3(BJ)": 89.2, "r²SCAN-D4": 58.3, "LC-ωPBE-D3(BJ)": 135.0, "ωB97M-V in C-PCM": 137.2}], "agreement": {"margin": 4.0, "all methods": {"on_each_member's_sign": {"agree": 4, "disagree": 0}, "on_each_pair's_order": {"agree": 3, "disagree": 0, "too_close_to_tell": 3}}, "PBE0-D3(BJ) against ωB97M-V": {"on_each_member's_sign": {"agree": 4, "disagree": 0}, "on_each_pair's_order": {"agree": 6, "disagree": 0}, "mean_difference": -29.5, "mean_absolute_difference_as_percent_of_the_mean_size": 23.2, "mean_absolute_difference_in_changes_between_members_as_percent_of_their_mean_size": 14.4}, "r²SCAN-D4 against ωB97M-V": {"on_each_member's_sign": {"agree": 4, "disagree": 0}, "on_each_pair's_order": {"agree": 5, "disagree": 0, "too_close_to_tell": 1}, "mean_difference": -61.6, "mean_absolute_difference_as_percent_of_the_mean_size": 48.4, "mean_absolute_difference_in_changes_between_members_as_percent_of_their_mean_size": 26.3}, "LC-ωPBE-D3(BJ) against ωB97M-V": {"on_each_member's_sign": {"agree": 4, "disagree": 0}, "on_each_pair's_order": {"agree": 6, "disagree": 0}, "mean_difference": 18.8, "mean_absolute_difference_as_percent_of_the_mean_size": 14.8, "mean_absolute_difference_in_changes_between_members_as_percent_of_their_mean_size": 17.7}, "ωB97M-V in C-PCM against ωB97M-V": {"on_each_member's_sign": {"agree": 4, "disagree": 0}, "on_each_pair's_order": {"agree": 3, "disagree": 0, "too_close_to_tell": 3}, "mean_difference": 16.0, "mean_absolute_difference_as_percent_of_the_mean_size": 12.6, "mean_absolute_difference_in_changes_between_members_as_percent_of_their_mean_size": 47.5}}}, {"quantity": "the free energy of the whole reaction with the neutral reagent, between separate molecules with no explicit water at 25 °C, in kJ/mol", "methods_and_checks": ["Each cluster is a free molecule, whose name gives the bond that breaks after a dash, or as atoms 1 and 2 of its SMILES, and one step's rate isn't a film's etch rate. The functionals' values are def2-TZVPD single points by PySCF 2.15.1, in SMD water unless another continuum is named, on B3LYP-D4's structures, which a learned potential proposed, and with B3LYP-D4's vibrations. Any CCSD(T) is Psi4 1.11's DLPNO, with MP2's correction to the basis limit and ωB97M-V's solvation. The separate reactants are the cluster alone, and the etchant with its waters, each at 1 mol/L but for water, which is pure.", "Against eight measured equilibria, ωB97M-V's net reactions are 28 kJ/mol (109%) too favourable for the four in which HF replaces a borate's OH, and 6 (47%) off on average for the rest."], "members": [{"member": "GeH₃–H", "ωB97M-V": -359.3, "PBE0-D3(BJ)": -352.1, "r²SCAN-D4": -344.9, "LC-ωPBE-D3(BJ)": -361.1, "CCSD(T)": -366.3, "ωB97M-V in C-PCM": -349.6}, {"member": "GeH₂(GeH₃)–H", "ωB97M-V": -356.8, "PBE0-D3(BJ)": -349.7, "r²SCAN-D4": -343.2, "LC-ωPBE-D3(BJ)": -358.4, "CCSD(T)": -363.6, "ωB97M-V in C-PCM": -346.5}, {"member": "GeH(GeH₃)₂–H", "ωB97M-V": -354.5, "PBE0-D3(BJ)": -347.7, "r²SCAN-D4": -341.9, "LC-ωPBE-D3(BJ)": -355.8, "CCSD(T)": -361.4, "ωB97M-V in C-PCM": -343.9}, {"member": "Ge(GeH₃)₃–H", "ωB97M-V": -351.7, "PBE0-D3(BJ)": -344.7, "r²SCAN-D4": -339.4, "LC-ωPBE-D3(BJ)": -352.5, "CCSD(T)": -358.4, "ωB97M-V in C-PCM": -341.2}], "agreement": {"margin": 4.0, "all methods": {"on_each_member's_sign": {"agree": 4, "disagree": 0}, "on_each_pair's_order": {"agree": 1, "disagree": 0, "too_close_to_tell": 5}}, "PBE0-D3(BJ) against ωB97M-V": {"on_each_member's_sign": {"agree": 4, "disagree": 0}, "on_each_pair's_order": {"agree": 3, "disagree": 0, "too_close_to_tell": 3}, "mean_difference": 7.03, "mean_absolute_difference_as_percent_of_the_mean_size": 2.0, "mean_absolute_difference_in_changes_between_members_as_percent_of_their_mean_size": 5.2}, "r²SCAN-D4 against ωB97M-V": {"on_each_member's_sign": {"agree": 4, "disagree": 0}, "on_each_pair's_order": {"agree": 1, "disagree": 0, "too_close_to_tell": 5}, "mean_difference": 13.2, "mean_absolute_difference_as_percent_of_the_mean_size": 3.7, "mean_absolute_difference_in_changes_between_members_as_percent_of_their_mean_size": 29.1}, "LC-ωPBE-D3(BJ) against ωB97M-V": {"on_each_member's_sign": {"agree": 4, "disagree": 0}, "on_each_pair's_order": {"agree": 3, "disagree": 0, "too_close_to_tell": 3}, "mean_difference": -1.38, "mean_absolute_difference_as_percent_of_the_mean_size": 0.4, "mean_absolute_difference_in_changes_between_members_as_percent_of_their_mean_size": 13.1}, "CCSD(T) against ωB97M-V": {"on_each_member's_sign": {"agree": 4, "disagree": 0}, "on_each_pair's_order": {"agree": 3, "disagree": 0, "too_close_to_tell": 3}, "mean_difference": -6.85, "mean_absolute_difference_as_percent_of_the_mean_size": 1.9, "mean_absolute_difference_in_changes_between_members_as_percent_of_their_mean_size": 4.0}, "ωB97M-V in C-PCM against ωB97M-V": {"on_each_member's_sign": {"agree": 4, "disagree": 0}, "on_each_pair's_order": {"agree": 3, "disagree": 0, "too_close_to_tell": 3}, "mean_difference": 10.3, "mean_absolute_difference_as_percent_of_the_mean_size": 2.9, "mean_absolute_difference_in_changes_between_members_as_percent_of_their_mean_size": 11.6}}}]}